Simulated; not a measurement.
{"formula": "CsUNpO6", "space_group": "Imma", "property": "magnetic ground state among collinear orders", "method": {"name": "r²SCAN+U (U = 1 eV on uranium and 1 eV on Np)", "program": "dft", "known_error": "Our tests don't give its error for the magnetic order of a compound of Np or Pu, and it can choose the wrong order, or give one to a crystal that really has none."}, "notes": ["The moments are spins alone, and a site's is that within a sphere whose radius is about 0.4 of its atom's shortest bond.", "The values with spin–orbit coupling rest on a further run, with no atom moved and the spins started along c. All the others leave it out. A small change in an actinide's spin doesn't show that the coupling matters little.", "The moments on neptunium are the spins alone, without the orbital moment, which opposes the spin and is usually as large or larger. The real moments on neptunium, and their order, may be quite different, or they may vanish.", "In our tests on UO₂, CeO₂ and CeF₃, the gap in r²SCAN+U was about 1 to 3 eV too narrow (against the measured gaps in Chen and Kaltsoyannis, J. Phys. Chem. C 126, 11426, 2022; Lukens et al., Chemical Science, 2023; and Itoh et al., Journal of Luminescence, 2009).", "With spin–orbit coupling a gap in r²SCAN+U is usually too narrow, so it needn't be nearer the real one than the gap without."], "caution": "Some of these results are doubtful; see the notes after them.", "structure": {"cell": {"a": 7.789, "b": 7.96, "c": 11.255}, "sites": [["Cs", "4e", 0, 0.25, 0.6197], ["U", "4a", 0, 0, 0], ["Np", "4c", 0.25, 0.25, 0.25], ["O", "4e", 0, 0.25, 0.3183], ["O", "4e", 0, 0.25, 0.9363], ["O", "16j", 0.1885, 0.0578, 0.1217]], "relaxed_in": "r²SCAN+U (U = 1 eV on uranium and 1 eV on Np)", "starting_structure": "a calculated one from the Alexandria database"}, "values": {"magnetic_order": "antiferromagnetic", "kind_of_order_is_decided_in_this_method": true, "net_moment_μB_per_formula_unit": 0.0, "site_moments_μB": {"Np": [1.82, -1.82]}, "with_spin_orbit": {"sizes_of_spin_moments_μB": {"Np": 1.69}}, "without_it_on_the_same_k_points": {"sizes_of_spin_moments_μB": {"Np": 1.82}}, "list_of_orders": [{"order": "the ground state's order (spins opposed in all of the Np–Np pairs at 3.89 Å and half at 6.89 Å)", "energy_meV_per_magnetic_atom": -7.7}, {"order": "spins opposed in all of the Np–Np pairs at 3.89 Å and none at 6.89 Å", "energy_meV_per_magnetic_atom": -7.6}, {"order": "spins opposed in all of the Np–Np pairs at 3.89 Å and all at 6.89 Å", "energy_meV_per_magnetic_atom": -7.4}, {"order": "spins opposed in half of the Np–Np pairs at 3.89 Å and half at 6.89 Å", "energy_meV_per_magnetic_atom": -3.5}, {"order": "parallel spins", "energy_meV_per_magnetic_atom": 0}]}, "ground_state": {"method": "r²SCAN+U", "program": "dft", "energy_above_hull_meV_per_atom": 34}, "notes_on_the_results": {"notes": ["By their coarse meshes of k-points, the list's energies can be several meV off.", "Spins are opposed in all of the Np–Np pairs at 3.89 Å.", "This is the lowest state found from eight collinear starts. The list's distances and energies, per Np, are from rougher runs with fewer k-points, on the structure relaxed from parallel spins. With the full k-points, and relaxed only where that promised a gain, this state lies 7.6 meV per Np below parallel spins. Relaxing this order promised next to no gain, so its structure is the one to which the parallel start relaxed. The list leaves out further states, from +0.3 up.", "The electrons with a U may settle in several states, and this is the lowest that a search found in this cell. A run that starts from free atoms' orbitals, with high parallel spins, ends instead in a metal. That lies 25 meV per atom above the lowest state that a search of the orbitals finds, with both on a starting guess that a learned potential had relaxed and DFT hadn't.", "The ground state's band edges weren't searched for again with spin–orbit coupling, so its gap with that may be too wide."]}}